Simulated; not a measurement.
{"formula": "Sc6As3Se2S", "space_group": "C2/m", "property": "orbital make-up of the electronic states", "method": {"name": "r²SCAN, with Löwdin's projections of the states", "program": "our DFT code", "known_error": "In our tests on 61 crystals, our DFT code and VASP agreed within 0.05 eV on a centre and 1 point on a share nine times in ten, but another choice of orbitals often changes a share by 10 to 60% of itself, and typically moves a centre by 0.1 eV, or by 0.3 for an early metal's d and 0.7 for a metal's p."}, "notes": ["Our DFT code projects the states on free atoms' orbitals, made orthogonal by Löwdin's method, and our own script averages over energy, so counts and shares are approximate.", "A shell's centre is the mean energy of the middle 80% of its filled states, over all its element's atoms, and its marks are the means around their 10% and 90% points. Its count includes its share of the bonds, so a formally empty shell has one too.", "Energies are from the Fermi level, and states are counted down to −17 eV. A shell may have gaps between its marks, so its centre is a mean and needn't be a level. Weight in a distant band can pull a mark far out, and the centre too.", "Densities of states are of both spins, and are converged to about 5%, except beside narrow peaks and in dips. Those at the Fermi level are averaged over about 0.1 eV, so beside a steep edge they take in its tail.", "The rest of the states lies in shells that aren't named, such as most elements' outer s, or in no orbital, as between the atoms. Most metals' empty p shells aren't projected on, so their neighbours' counts and shares take in part of that weight.", "The d shell of Sc is wide enough to take in part of the neighbours' states, so its weight in the filled states and at the Fermi level can be too high.", "These states are calculated without spin–orbit coupling, which would split Se 4p."], "values": {"filled_shells": {"Sc 3d": {"electrons_per_atom": 1.9, "centre_eV": -3.34, "lower_mark_eV": null, "upper_mark_eV": -0.4}, "As 4s": {"electrons_per_atom": 1.6, "centre_eV": -11.67, "lower_mark_eV": -12.1, "upper_mark_eV": -10.8}, "As 4p": {"electrons_per_atom": 4.1, "centre_eV": -3.5, "lower_mark_eV": -5.4, "upper_mark_eV": -2.4}, "Se 4p": {"electrons_per_atom": 4.8, "centre_eV": -4.95, "lower_mark_eV": -6.2, "upper_mark_eV": -3.4}, "S 3p": {"electrons_per_atom": 4.8, "centre_eV": -5.29, "lower_mark_eV": -6.3, "upper_mark_eV": -3.8}}, "states_at_the_fermi_level_per_eV_per_atom": 0.4, "mean_states_per_eV_per_atom_in_ranges_from_the_fermi_level": {"−1.5 to 0 eV": 0.17, "−0.3 to 0 eV": 0.34, "0 to 0.3 eV": 0.46, "0 to 1.5 eV": 0.9}, "shares_at_the_fermi_level_percent": {"Sc 3d": 86, "As 4p": 4, "Se 4p": 3, "S 3p": 1, "the rest": 6}, "states_at_the_fermi_level_per_eV_per_atom_of_its_element": {"Sc 3d": 0.69, "As 4s": 0.004, "As 4p": 0.062, "Se 4p": 0.069, "S 3p": 0.055}}, "structure": {"cell": {"a": 16.755, "b": 3.836, "c": 7.693, "beta": 103.33}, "sites": [["Sc", "4i", 0.163, 0, 0.0919], ["Sc", "4i", 0.1651, 0, 0.5739], ["Sc", "4i", 0.4966, 0, 0.7474], ["As", "2a", 0, 0, 0], ["As", "4i", 0.3321, 0, 0.6653], ["Se", "4i", 0.3337, 0, 0.1663], ["S", "2c", 0, 0, 0.5]], "relaxed_in": "r²SCAN", "starting_structure": "a calculated one from the Alexandria database"}, "ground_state": {"method": "r²SCAN", "program": "our DFT code", "energy_above_hull_meV_per_atom": 13, "magnetic_order": "none"}, "notes_on_the_results": {"notes": ["Part of Sc 3d lies far down, among the s bands, which pull its lower mark down to −8.5 eV, so that isn't given as a value.", "Within 1.5 eV of the Fermi level the density of states, per eV and atom and averaged over about 0.1 eV, is highest (1.71) at the upper end of that range. Within 1.5 eV of the Fermi level it is lowest (0.027) at the lower end of that range."]}, "run_times": {"this_property": ["Our DFT code, r²SCAN single point with density of states (12 atoms, 500 k-points, 2,916-point k-mesh for the density of states): 97 s on 16 vCPUs (AMD EPYC)."]}}